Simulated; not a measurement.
{"formula": "NiIrZn", "space_group": "C2/m", "property": "orbital make-up of the electronic states", "method": {"name": "r²SCAN, with Löwdin's projections of the states", "program": "our DFT code", "known_error": "In our tests on 61 crystals, our DFT code and VASP agreed within 0.05 eV on a centre and 1 point on a share nine times in ten, but another choice of orbitals often changes a share by 10 to 60% of itself, and typically moves a centre by 0.1 eV, or by 0.3 for an early metal's d and 0.7 for a metal's p."}, "notes": ["Our DFT code projects the states on free atoms' orbitals, made orthogonal by Löwdin's method, and our own script averages over energy, so counts and shares are approximate.", "A shell's centre is the mean energy of the middle 80% of its filled states, over all its element's atoms, and its marks are the means around their 10% and 90% points. Its count includes its share of the bonds, so a formally empty shell has one too.", "In our tests against measurement (in arXiv:1505.05245 and arXiv:2007.11150), r²SCAN put the d states of Zn and Cd 1.6 to 3.2 eV too high.", "Energies are from the Fermi level, and states are counted down to −12 eV, or −17 for Zn 3d. A shell may have gaps between its marks, so its centre is a mean and needn't be a level. Weight in a distant band can pull a mark far out, and the centre too.", "Densities of states are of both spins, and are converged to about 5%, except beside narrow peaks and in dips. Those at the Fermi level are averaged over about 0.1 eV, so beside a steep edge they take in its tail.", "The rest of the states lies in shells that aren't named, such as most elements' outer s, or in no orbital, as between the atoms. Most metals' empty p shells aren't projected on, so their neighbours' counts and shares take in part of that weight.", "These states are calculated without spin–orbit coupling, which would split Ir 5d."], "structure": {"cell": {"a": 4.535, "b": 7.941, "c": 4.444, "beta": 108.39}, "sites": [["Ni", "2a", 0, 0, 0], ["Ni", "2d", 0, 0.5, 0.5], ["Ir", "4g", 0, 0.3369, 0], ["Zn", "4h", 0, 0.1629, 0.5]], "relaxed_in": "r²SCAN", "starting_structure": "a calculated one from the Alexandria database"}, "values": {"filled_shells": {"Ni 3d": {"electrons_per_atom": 8.9, "centre_eV": -1.77, "lower_mark_eV": -3.8, "upper_mark_eV": -0.6}, "Ir 5d": {"electrons_per_atom": 8.2, "centre_eV": -3.38, "lower_mark_eV": -6.1, "upper_mark_eV": -0.7}, "Zn 3d": {"electrons_per_atom": 10.0, "centre_eV": -7.57, "lower_mark_eV": -8.0, "upper_mark_eV": -6.6}}, "states_at_the_fermi_level_per_eV_per_atom": 0.59, "mean_states_per_eV_per_atom_in_ranges_from_the_fermi_level": {"−1.5 to 0 eV": 1.39, "−0.3 to 0 eV": 0.86, "0 to 0.3 eV": 0.56, "0 to 1.5 eV": 0.52}, "shares_at_the_fermi_level_percent": {"Ni 3d": 45, "Ir 5d": 39, "Zn 3d": 1, "the rest": 15}, "states_at_the_fermi_level_per_eV_per_atom_of_its_element": {"Ni 3d": 0.8, "Ir 5d": 0.7, "Zn 3d": 0.015}}, "ground_state": {"method": "r²SCAN", "program": "our DFT code", "energy_above_hull_meV_per_atom": 22, "magnetic_order": "none"}, "notes_on_the_results": {"notes": ["Within 1.5 eV of the Fermi level the density of states, per eV and atom and averaged over about 0.1 eV, is highest (2.30) at −1.10 eV. It stays above half of that from −2.93 to −0.73 eV, which reaches beyond those 1.5 eV. Within 1.5 eV of the Fermi level it is lowest (0.37) at the upper end of that range."]}, "run_times": {"this_property": ["Our DFT code, r²SCAN single point with density of states (6 atoms, 9×9×9 k-mesh, 4,624-point k-mesh for the density of states): 25 s on 16 vCPUs (AMD EPYC)."]}}